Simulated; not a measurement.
{"formula": "C4H14Cl2NO8Sm", "space_group": "P2_1", "property": "large polarons", "method": {"name": "r²SCAN+rVV10, by Fröhlich's model and Feynman's solution of it, from the band masses, the Born charges and the vibrations at Γ, with the response to a field in r²SCAN", "program": "our DFT code", "known_error": "In our tests on six simple semiconductors and halides, the electrons' coupling lay within 20% of the value that follows from measurements in five (listed by Devreese, arXiv:cond-mat/0004497) and was half of it in CuCl (whose measured phonon we took from memory), and holes, edges of d or f bands and compounds of Pb, Bi or Po weren't tested; none of those tests used our PAW files with 4f in the core."}, "notes": ["With 4f held in the core, the band edges are those of the other electrons, and the real crystal may have a 4f level between them.", "Masses are in electron masses, at the polar phonons' energy from each band edge, and α is the Fröhlich coupling. The model leaves out short-range forces, which can trap a carrier whatever its α.", "Here k is in the reciprocal vectors of the cell that is given.", "The remaining notes are on the crystal's structure and ground state.", "Sm is calculated as trivalent, with its 4f electrons held in the core, so their moment and levels are left out. Its PAW file is pslibrary's, regenerated with an added f projector that was set by agreement with VASP.", "Sm's empty 4f level may really lie below the conduction band, and narrow the gap.", "The gap in r²SCAN+rVV10 is usually too narrow, unless a real 4f level lies inside it."], "caution": "Some of these results are doubtful; see the notes after them.", "values": {"electron_frohlich_coupling": 6.25, "electron_polaron_binding_meV": null, "electron_polaron_mass_m_e": null, "hole_frohlich_coupling": null, "hole_polaron_binding_meV": null, "hole_polaron_mass_m_e": null, "mean_longitudinal_polar_phonon_meV": 45}, "structure": {"cell": {"a": 9.019, "b": 7.321, "c": 9.201, "beta": 91.35}, "sites": [["N", "2a", 0.156, 0.0162, 0.2838], ["H", "2a", 0.0613, 0.0211, 0.2182], ["H", "2a", 0.1228, 1.0145, 0.3903], ["H", "2a", 0.1569, 0.7349, 0.2577], ["H", "2a", 0.1667, 0.4221, 0.2597], ["H", "2a", 0.1839, 0.7203, 0.6525], ["H", "2a", 0.1706, 0.0345, 0.6852], ["H", "2a", 0.2212, 0.1289, 0.2672], ["H", "2a", 0.2194, 0.4095, 0.0978], ["H", "2a", 0.2066, 0.8813, 0.0184], ["H", "2a", 0.2443, 0.5835, 0.7702], ["H", "2a", 0.2391, 0.3486, 0.4854], ["H", "2a", 0.2331, 0.1751, 0.7984], ["H", "2a", 0.3402, 0.7175, 0.068], ["H", "2a", 0.3837, 0.2609, 0.5584], ["Sm", "2a", 0.4837, 0.8846, 0.717], ["C", "2a", 0.2376, 0.8458, 0.2499], ["C", "2a", 0.2967, 0.8516, 0.0969], ["C", "2a", 0.3575, 0.8114, 0.3666], ["C", "2a", 0.4191, 0.9905, 0.0764], ["O", "2a", 0.254, 0.4043, 0.2001], ["O", "2a", 0.2617, 0.073, 0.7361], ["O", "2a", 0.2747, 0.6768, 0.7004], ["O", "2a", 0.3426, 0.3178, 0.4703], ["O", "2a", 0.3534, 0.9016, 0.4813], ["O", "2a", 0.4483, 0.0998, 0.1791], ["O", "2a", 0.4517, 0.6895, 0.3388], ["O", "2a", 0.4849, 0.9897, 0.9577], ["Cl", "2a", 0.0088, 0.3976, 0.425], ["Cl", "2a", 0.1253, 0.3962, 0.8969]], "relaxed_in": "r²SCAN+rVV10", "starting_structure": "a measured one from the Crystallography Open Database"}, "ground_state": {"method": "r²SCAN+rVV10", "program": "our DFT code", "energy_above_hull_meV_per_atom": 59, "magnetic_order_without_4f_moments": "none"}, "notes_on_the_results": {"notes": ["ε∞ is 2.55 and ε₀ is 5.52, and 1/ε∞ − 1/ε₀, as a mean over directions, is 0.212. The longitudinal polar modes that screen most lie between 17 and 199 meV. One mean stands for them only roughly.", "Electrons, at the zone-boundary point k = (0.5, 0, 0): the conductivity mass is 2.3, and α uses ⟨√m⟩² = 2.3. Summed over the polar modes, α is 6.25, and with a mean phonon of 45 meV the length √(ħ/2mω) is 6.0 Å. The polaron is bound by 319 meV, and its mass is 21. The polaron's binding and mass count as no value, since so strongly coupled a carrier may well trap itself and hop, which a large polaron's model doesn't describe.", "Holes, at a point near k = (0.27, 0, 0.39): the conductivity mass is 7.6, and α uses ⟨√m⟩² = 9.5. Summed over the polar modes, α is 12.39, and with a mean phonon of 46 meV the length √(ħ/2mω) is 3.0 Å. The polaron is bound by 876 meV, and its mass is 4900. With the band's anisotropy, the coupling adds to the polaron's mass, to first order, as α = 18.81 would in a round band. By direction and band, the masses run from about 2.5 to 46 or more, so one mass stands for them only roughly. The polaron's binding and mass are unsure, since so strongly coupled a carrier may well trap itself and hop, which a large polaron's model doesn't describe. None of these numbers for the holes counts as a value, since in some directions their band turns back short of the energy at which its mass is fitted, so that the fitted masses jump from one direction to the next.", "Each band within 0.12 eV of an edge is calculated out to 0.4 Å⁻¹ from it, and interpolated smoothly between the calculated directions. The conductivity mass is from the carriers' mean squared speed in those bands, by Boltzmann's weights. Their kT is set to two fifths of the phonons' energy, so that a parabolic band's current would be carried at that energy.", "For the coupling and the range of masses, a band is taken as a parabola in each direction, which understates α and the polaron's mass where it flattens further out. Where it doesn't reach the phonons' energy, the parabola is fitted where it comes nearest to that, and is rough. In the coupling, a split-off band counts by its Boltzmann factor at 300 K, or is left out if it's over 0.04 eV away and flat in some direction. A polaron's mass is the conductivity mass times the factor that Feynman's whole solution gives for the ellipsoid that best fits its band.", "The lowest vibration at Γ, at 35 cm⁻¹, is too near zero to tell whether the crystal would distort.", "The remaining notes are on the crystal's structure and ground state.", "Its volume ends 5% smaller than in the measured structure from which it began. The calculation leaves out thermal and zero-point expansion."]}, "run_times": {"this_property": ["Our DFT code, r²SCAN+rVV10 finite-difference Γ-point phonons with their ground state (60 atoms, 16 k-points): 2.0 h on 16 vCPUs (AMD EPYC).", "Our DFT code, r²SCAN DFPT permittivity and Born charges with their ground state (60 atoms, 16 k-points): 6.1 min on 16 vCPUs (Intel Xeon).", "Our DFT code, r²SCAN+rVV10 single point with band energies, 3 runs (60 atoms, 16 k-points): from 23 s (bands at 1 k-point) to 1.7 min (bands at 105 k-points) on 16 vCPUs (Intel Xeon), summing to 3.8 min.", "Together these used 34 vCPU-hours."]}}